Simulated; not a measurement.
{"title": "I* + H* → HI(g), at two neighbouring top atoms (Ge–I and Ge–H) on otherwise H-covered Si(111)", "sort": "recombinative desorption", "process": "epitaxy on Si from the vapour, or its doping, pretreatment or contamination", "equation": "I* + H* → HI(g)", "surface": "H-covered Si(111): unreconstructed. Each dangling bond bears H, except at the reacting site. The site is two neighbouring top atoms (Ge and Ge), of which the first bears I and the second H. In the equation, * marks a group on the surface.", "series": [{"series": "recombinative desorption, as the reaction changes (crystal: Si; face: (111); cover of the other sites: H; site: two neighbouring top atoms; site's atoms: Ge and Ge)", "what_changes": "the reaction", "here": "I* + H* → HI(g), at two neighbouring top atoms (Ge–I and Ge–H)"}, {"series": "recombinative desorption, as the face changes (reaction: I* + H* → HI(g); crystal: Si; cover of the other sites: H; site's atoms: Ge and Ge)", "what_changes": "the face", "here": "(111), at two neighbouring top atoms (Ge–I and Ge–H)"}, {"series": "recombinative desorption, as the site's atoms change (reaction: I* + H* → HI(g); crystal: Si; face: (111); cover of the other sites: H; site: two neighbouring top atoms)", "what_changes": "the site's atoms", "here": "at two neighbouring top atoms (Ge–I and Ge–H)"}], "method": {"slab": "The slab has 8 atomic layers, and was built at the bulk's r²SCAN+rVV10 lattice constants. Its lowest two layers are held, as is the underside's ending of H. The top's reconstruction and cover were chosen, and weren't tested against others. For this record DFT relaxed all but the 27 held atoms of the slab's 90 (Ge₂Si₇₀H₁₇I), in a periodic cell of 11.53 by 11.53 Å at 120° (1.15 nm²) that is 27.5 Å high.", "dft": "Plane-wave PAW DFT in our DFT code, with a cutoff of 510 eV (around which the plane waves fade out), a 2×2 mesh of k-points shifted from Γ by 0.5 and 0.5 of a step, Gaussian smearing of 0.02 eV and a dipole correction. Each gas is one molecule in a box, at the same cutoff. Structures were converged on r²SCAN+rVV10's own forces, to 0.03 eV/Å unless a doubt says otherwise, by our optimiser, in which a learned potential only chooses the next point. Each energy is then a single point with a search for lower electronic states, magnetic ones included. The values in HSE06-D3(BJ), rev-vdW-DF2 and RPBE are such single points on r²SCAN+rVV10's structures, and not those methods' own minima or saddles. RPBE has no dispersion term, so can put a state that dispersion binds, as it does a large adsorbed molecule, far too high.", "search": "Paths were searched with the potential PET-MAD (PET-MAD-S 1.6, learned from r²SCAN without spin), with D3(BJ) added. From 1 choice of reacting atoms it relaxed 109 poses with the bonds half made, tried to climb from 4 of them to saddles, and drove the bonds from 10 other starts, and found 13 paths, repeats included. 2 of the lowest paths were then tried in DFT. The record gives one that runs downhill from the gas if there is one, and otherwise the lowest, preferring those without side reactions. A lower path, or another reaction altogether, may exist.", "zero_point_terms": "They are harmonic, from the vibrations of 9 atoms at and around the reacting bonds, with all the others held. Each is for r²SCAN+rVV10's own states, and needn't suit a method whose value is between others."}, "known_errors": ["This sort of step missed our check against measurements. Against 6 measured barriers to the desorption of H₂ from Si, Ge and diamond, and of HCl and HBr from Ge, with zero-point terms added and the lowest of our mechanisms for each, r²SCAN+rVV10 was off by 0.33 eV on average (15% of their mean size), and too high in 4. On the same structures the error was 0.34 eV (15%) in HSE06-D3(BJ), 0.43 eV (19%) in rev-vdW-DF2, 0.49 eV (21%) in RPBE. Of 8 differences over 0.3 eV between those cases, r²SCAN+rVV10 had the right sign in 8, and was off by 0.63 eV (39%) on average. Most of the references rest on desorption peaks with an assumed prefactor, and are uncertain by about 15%. The largest misses, on diamond, are each for one mechanism. ", "In 94 random steps of this kind, a second search with two to four times the tries found a path more than 0.1 eV lower, or one with no barrier, in 6, where barriers averaged 1.0 eV. Six slower ones hadn't ended, and neither search can find a mechanism that wasn't among its routes.", "On our structures, mostly of non-metals, VASP's single points repeated 133 of r²SCAN+rVV10's barriers to 0.008 eV on average (1% of their mean size), and 159 reaction energies to 0.012 eV (1%). A finer k-mesh moved such values by under 0.01 eV on average (under 1%), and by 0.17 eV at most.", "Energies are electronic ones, extrapolated to no smearing, with no zero-point, thermal or entropy terms and no spin–orbit coupling. They hold for this slab and coverage, and the slab's size wasn't varied for this case."], "reacting_bonds": {"site_and_mechanism": "the two groups join and leave", "bonds_to_form": ["I89–H90"], "bonds_to_break": ["Ge1–H90"], "bonds_free_to_break_or_stay": ["Ge5–I89"]}, "outcome": "No saddle was found. The atoms were dragged into the product's bonding, and fell out of it when they were let go. So as far as it was followed, the step needs only the rise to the products apart. The rest of the way to the gas wasn't calculated.", "values": [{"quantity": "rise with no saddle", "definition": "The energy of the products apart less that of the surface before the step. r²SCAN+rVV10 found no saddle on the way. The other methods didn't test for one.", "eV": {"r²SCAN+rVV10": 2.81, "HSE06-D3(BJ)": 2.95, "rev-vdW-DF2": 2.71, "RPBE": 2.22}, "agreement": "The slab's 3 methods with dispersion span 0.24 eV, or 9% of r²SCAN+rVV10's value.", "zero_point_term_to_add_eV": {"r²SCAN+rVV10": -0.08}}, {"quantity": "reaction energy", "definition": "The energy of the products apart less that of the surface before the step. It's negative where the step releases energy. The surface after is the lowest of 3 relaxed forms.", "eV": {"r²SCAN+rVV10": 2.81, "HSE06-D3(BJ)": 2.95, "rev-vdW-DF2": 2.71, "RPBE": 2.22}, "agreement": "The slab's 3 methods with dispersion agree on the sign, and span 0.24 eV, or 9% of r²SCAN+rVV10's value. RPBE, without dispersion, has the same sign as r²SCAN+rVV10.", "zero_point_term_to_add_eV": {"r²SCAN+rVV10": -0.08}}], "states": {"about": "All of these are r²SCAN+rVV10's, unless a key names another method. An atom's number is its place in the cell, and a bonded neighbour is any atom within about 1.3 times the sum of the covalent radii, which at a saddle can be a mere contact. Energies count from the surface before the step, with any arriving gas far away. Stiff vibrations are the harmonic ones above 1300 cm⁻¹, of the atoms around the reacting bonds alone. Bader's charges are left out where their basins were doubtful, and on a slab with covalent bonds between like atoms, where their signs can mislead. Löwdin's are on another scale, and are too positive by the electrons that their orbitals miss, as their mean shows. Atoms' moments are Hirshfeld's. A slab's gap and edges are those of the whole thin slab at its k-points, surface states and underside included, so they aren't the material's own. Those points omit Γ, so they can overstate even the slab's gap, and serve only to compare states. Where a molecule has no bound empty level, its LUMO is a state of its box. The dipole is the whole cell's, and is positive where its positive end is on top.", "in_order": [{"state": "the surface before the step", "is": "a minimum", "energy_eV": 0.0, "lengths_Å": {"I89–H90": 3.97, "Ge1–H90": 1.54, "Ge5–I89": 2.56}, "stiff_vibrations_per_cm": [2069], "bonded_neighbours_Å": {"Ge1": "H90 1.54, Si14 2.37, Si10 2.37, Si13 2.38", "Ge5": "Si14 2.37, Si18 2.37, Si17 2.38, I89 2.56", "I89": "Ge5 2.56", "H90": "Ge1 1.54"}, "loewdin_charges_e": {"Ge1": 0.03, "Ge5": 0.08, "I89": -0.14, "H90": -0.01, "mean of all atoms": 0.04}, "gap_eV": {"r²SCAN+rVV10": 1.25, "HSE06-D3(BJ)": 1.67}, "band_edges_from_the_vacuum_eV": {"r²SCAN+rVV10": {"highest_filled": -5.26, "lowest_empty": -4.01}, "HSE06-D3(BJ)": {"highest_filled": -5.5, "lowest_empty": -3.84}}, "dipole_e_Å": -0.19}, {"state": "the path's start", "is": "a minimum", "energy_eV": 0.0, "lengths_Å": {"I89–H90": 3.97, "Ge1–H90": 1.54, "Ge5–I89": 2.56}}, {"state": "the path's end", "is": "no minimum, but the point to which the atoms were dragged", "energy_eV": 2.64, "lengths_Å": {"I89–H90": 1.62, "Ge1–H90": 3.74, "Ge5–I89": 4.08}}, {"state": "the surface after the step", "is": "a minimum", "bonded_neighbours_Å": {"Ge1": "Si14 2.36, Si10 2.36, Si13 2.37", "Ge5": "Si14 2.36, Si18 2.36, Si17 2.37"}, "loewdin_charges_e": {"Ge1": -0.05, "Ge5": -0.05, "mean of all atoms": 0.04}, "moments_muB": {"cell": 0.0, "Ge1": -0.55, "Ge5": 0.55}, "gap_eV": {"r²SCAN+rVV10": 0.9, "HSE06-D3(BJ)": 1.31}, "band_edges_from_the_vacuum_eV": {"r²SCAN+rVV10": {"highest_filled": -5.02, "lowest_empty": -4.12}, "HSE06-D3(BJ)": {"highest_filled": -5.22, "lowest_empty": -3.91}}, "dipole_e_Å": -0.04}, {"state": "the leaving gas", "is": "a molecule of HI", "lengths_Å": {"I89–H90": 1.61}, "stiff_vibrations_per_cm": [2319], "bonded_neighbours_Å": {"I89": "H90 1.61", "H90": "I89 1.61"}, "loewdin_charges_e": {"I89": -0.04, "H90": 0.11, "mean of all atoms": 0.04}, "homo_lumo_gap_eV": {"r²SCAN+rVV10": 5.62, "HSE06-D3(BJ)": 6.2}}]}, "structures": {"about": "Positions in Å of the reacting groups and the atoms that hold them, with the vacuum along +z. The slab is periodic in its plane, so two bonded atoms may be printed a cell apart. The minima and saddles are r²SCAN+rVV10's.", "the path's start": "Ge1 -0.01 2.21 17.70; Ge5 1.93 5.55 17.60; Si10 0.00 -0.03 16.90; Si13 -1.94 3.34 16.91; Si14 1.95 3.29 16.89; Si17 -0.04 6.68 16.89; Si18 3.89 6.68 16.89; I89 1.93 5.55 20.16; H90 0.01 2.20 19.24", "the surface after the step": "Ge1 0.00 2.20 17.65; Ge5 1.93 5.56 17.65; Si10 0.01 -0.04 16.90; Si13 -1.94 3.34 16.91; Si14 1.95 3.31 16.92; Si17 -0.02 6.67 16.91; Si18 3.88 6.67 16.90"}, "run_times": ["relaxations with the learned potential PET-MAD and D3(BJ) (90 atoms): 23 s on 8 vCPUs (AMD EPYC).", "search for the step's paths with the learned potential PET-MAD and D3(BJ) (90 atoms): 787 s on 16 vCPUs (AMD EPYC).", "r²SCAN+rVV10 relaxation in our DFT code, with the learned potential PET-MAD choosing the steps, 4 runs (88 to 90 atoms): 61 to 450 s each on 16 vCPUs (AMD EPYC, Intel Xeon).", "r²SCAN+rVV10 single point in our DFT code, with a search for lower electronic states, 7 runs (88 to 90 atoms): 61 to 376 s each on 16 vCPUs (AMD EPYC, AMD EPYC 9755, Intel Xeon, Intel Xeon Platinum 8259CL).", "r²SCAN+rVV10 search for saddles and their ends in our DFT code, with the learned potential PET-MAD choosing the steps (90 atoms): 7,464 s on 16 vCPUs (Intel Xeon).", "r²SCAN+rVV10 relaxation of a molecule in our DFT code, with the learned potential PET-MAD choosing the steps (2 atoms): 29 s on 8 vCPUs (Intel Xeon).", "r²SCAN+rVV10 single point of a molecule in our DFT code, with a search for lower electronic states (2 atoms): 14 s on 8 vCPUs (AMD EPYC).", "rev-vdW-DF2 single point of a molecule in our DFT code, with a search for lower electronic states (2 atoms): 11 s on 8 vCPUs (AMD EPYC).", "RPBE single point of a molecule in our DFT code, with a search for lower electronic states (2 atoms): 7 s on 8 vCPUs (AMD EPYC).", "HSE06-D3(BJ) single point of a molecule in our DFT code, with a search for lower electronic states (2 atoms): 15 s on 8 vCPUs (AMD EPYC 9755).", "rev-vdW-DF2 single point in our DFT code, with a search for lower electronic states, 2 runs (88 to 90 atoms): 45 to 176 s each on 16 vCPUs (AMD EPYC, Intel Xeon).", "RPBE single point in our DFT code, with a search for lower electronic states, 2 runs (88 to 90 atoms): 35 to 199 s each on 16 vCPUs (AMD EPYC, Intel Xeon).", "HSE06-D3(BJ) single point in our DFT code, with a search for lower electronic states, 2 runs (88 to 90 atoms): 18 to 19 s each on one H100.", "r²SCAN+rVV10 force constants by finite differences in our DFT code, 2 runs (88 to 90 atoms): 388 to 2,761 s each on 16 vCPUs (AMD EPYC, Intel Xeon Platinum 8259CL).", "r²SCAN+rVV10 force constants by finite differences in our DFT code (2 atoms): 27 s on 8 vCPUs (AMD EPYC)."]}